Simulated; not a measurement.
{"formula": "Rb2PbCuF6", "space_group": "I4/m", "property": "magnetic ground state among collinear orders", "method": {"name": "r²SCAN", "program": "dft", "known_error": "On insulators without a U in our tests, it told rightly whether a magnet has a net moment or is an antiferromagnet in 124 of 135, missed measured ordered moments by 0.4 μB on average, and gave an order to 9 of 22 that really have none. Its competing phases and elements may have used any of our builds. Put on one zero, their energies agreed within 0.13 meV per atom in nine of ten, but about one magnetic run in fifty ended in another state."}, "notes": ["The moments are spins alone, and a site's is that within a sphere whose radius is about 0.4 of its atom's shortest bond.", "A label such as F2 counts that element's sites, in the structure's order.", "The values with spin–orbit coupling rest on a further run, with no atom moved and the spins started along c. All the others leave it out."], "caution": "Some of these results are doubtful; see the notes after them.", "structure": {"cell": {"a": 6.033, "c": 9.469}, "sites": [["Rb", "4d", 0, 0.5, 0.25], ["Pb", "2a", 0, 0, 0], ["Cu", "2b", 0, 0, 0.5], ["F", "4e", 0, 0, 0.2525], ["F", "8h", 0.231, 0.3294, 0]], "relaxed_in": "r²SCAN", "starting_structure": "a calculated one from the Open Quantum Materials Database"}, "values": {"magnetic_order": "antiferromagnetic", "kind_of_order_is_decided_in_this_method": true, "net_moment_μB_per_formula_unit": 0.0, "site_moments_μB": {"Cu": [0.76, -0.76], "F2": [0.05, -0.05]}, "with_spin_orbit": {"sizes_of_spin_moments_μB": {"Cu": 0.75}}, "without_it_on_the_same_k_points": {"sizes_of_spin_moments_μB": {"Cu": 0.76}}, "list_of_orders": [{"order": "the ground state's order (spins opposed in half of the Cu–Cu pairs at 6.03 Å and half at 6.37 Å)", "energy_meV_per_magnetic_atom": -6.3}, {"order": "spins opposed in all of the Cu–Cu pairs at 6.03 Å and half at 6.37 Å", "energy_meV_per_magnetic_atom": -3.9}, {"order": "parallel spins", "energy_meV_per_magnetic_atom": 0}, {"order": "spins opposed in none of the Cu–Cu pairs at 6.03 Å and all at 6.37 Å", "energy_meV_per_magnetic_atom": 0.5}]}, "ground_state": {"method": "r²SCAN", "program": "dft", "energy_above_hull_meV_per_atom": 39}, "notes_on_the_results": {"notes": ["By their coarse meshes of k-points, the list's energies can be several meV off.", "Spins are opposed in half of the Cu–Cu pairs at 6.03 Å and in half at 6.37 Å. The spins form alternating (101) layers, 5.1 Å apart. With its spins parallel, the net moment is 1.00 μB per formula unit, which counts the spin outside the spheres too.", "This is the lowest state found from eight collinear starts. The list's distances and energies, per Cu, are from rougher runs with fewer k-points, on the structure relaxed from parallel spins. With the full k-points, and relaxed only where that promised a gain, this state lies 6.3 meV per Cu below parallel spins. Relaxing this order promised next to no gain, so its structure is the one to which the parallel start relaxed. The list leaves out the state without moments, which lies at +519.", "Without a U, the gap in r²SCAN of a compound with moments on an open d shell can be several times too narrow."]}}